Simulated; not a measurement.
{"formula": "AgP2", "space_group": "P2_1/c", "property": "electric field gradients and quadrupole couplings", "method": {"name": "r²SCAN", "program": "dft", "known_error": "In our tests on 74 crystals, 83 quadrupole couplings of various elements lay typically 10% from the measured ones, and within 25% four times in five, though small ones can be far off."}, "notes": ["The gradients are for atoms at rest. Vzz is the tensor's principal value of largest size. A site's number counts its element's sites in the structure's order."], "structure": {"cell": {"a": 6.21, "b": 5.085, "c": 7.842, "beta": 113.32}, "sites": [["Ag", "4e", 0.1421, 0.0495, 0.4018], ["P", "4e", 0.2761, 0.7297, 0.7001], ["P", "4e", 0.4114, 0.094, 0.0844]], "relaxed_in": "r²SCAN", "starting_structure": "a measured one from the Crystallography Open Database"}, "values": {"sites": {"Ag": {"Vzz_1e21_V_per_m2": -7.28, "asymmetry": 0.53, "Vzz_axis": "at 19° to its shortest bond (to P)"}, "P1": {"Vzz_1e21_V_per_m2": -9.1, "asymmetry": 0.75}, "P2": {"Vzz_1e21_V_per_m2": -8.07, "asymmetry": 0.14}}}, "ground_state": {"method": "r²SCAN", "program": "dft", "energy_above_hull_meV_per_atom": 0, "magnetic_order": "none"}, "notes_on_the_results": {"notes": ["By Löwdin's projections, Ag's d orbitals hold 9.83 electrons, and dxy + dx²−y² − (dxz + dyz)/2 − dz² is +0.02, with z along the axis of Vzz. These counts move charge from anions to cations, so they compare only between sites with like neighbours, and to about 0.03 electron. A positive imbalance makes Vzz more positive, but uneven p orbitals, which aren't counted, often outweigh it.", "The remaining notes are on the crystal's structure and ground state.", "At its size, the gap in r²SCAN is typically 20 to 40% too narrow, by our tests, and can be under half the real one."]}, "run_times": {"this_property": ["r²SCAN single point with electric field gradients (12 atoms, 200 k-points): 8 s on 4 vCPUs (AMD EPYC).", "r²SCAN single point (12 atoms, 200 k-points): 20 s on 4 vCPUs (AMD EPYC).", "Together these used 1.9 vCPU-minutes."]}}